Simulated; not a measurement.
{"material": "Hf0.5Zr0.5O2 with Ti on 6.25% of the cation sites, as a (001) film at +3% biaxial strain", "wanted": "its permittivity, stiffness and piezoelectric constants", "series": ["Hf0.5Zr0.5O2 with 2 X on cation sites, in a cell of 32 formula units, as a (001) film at +3% strain: the element X changes", "Hf0.5Zr0.5O2 with 2 Ti on cation sites, in a cell of 32 formula units, as a (001) film: the strain changes", "Fluorite oxides with 2 Ti on cation sites, in a cell of 32 formula units, as a (001) film at +3% strain: the host changes"], "method": "Plane-wave PAW DFT in our DFT code, at 0 K, in a neutral periodic cell of 32 formula units, Hf15Zr15Ti2O64, with a smooth cutoff centred at 570 eV (510 in HSE06). Structures were searched with the learned potential PET-MAD, and relaxed on the forces of r²SCAN+rVV10. The cations are in one fixed quasi-random arrangement. The search for the tetragonal phase leans against forms in which Hf and Zr lose their eighth bond, so such a form can lie lower. The film is a bulk cell with no surfaces, whose plane is held at this strain from the same composition's stress-free polar phase (positive is tensile). It can stretch and shear out of that plane. The other phases are clamped to that plane, each in the lowest of the orientations that fit it best. One that wasn't found may last in an orientation that fits less well. Values in r²SCAN, PBEsol and LDA are each relaxed again in that functional, on its own lattice. Gaps are between the last filled and the first empty level on four k-points that include Γ, after a search for lower electronic states, and HSE06's are on the r²SCAN+rVV10 structures. Optical permittivities and Born charges are by perturbation theory, on k-points that our DFT code refines. The ions' harmonic response, the stiffness and the Berry phases are by finite differences on the k-point (¼, ¼, ¼).", "definitions": "Permittivities are relative and at fixed strain, stiffnesses are at fixed field, and piezoelectric constants are the proper ones. All are those of one domain, with no part from moving walls, hopping defects or a change of phase. Axes 1, 2 and 3 are x, y and z, which lie along or near each cell's a, b and c. In the polar phase a is the long axis, and c points along the polarisation as counted from the fluorite structure. The tetragonal phase has a cell like the fluorite's, and its fourfold axis is that of its largest shift, which is usually a. d33f is along the normal of the film, with the plane across it clamped. A mean is a third of the trace. Stiffnesses are the slopes of the stress in the strained state, and C13 is that of σ3. The effective polar frequency is that at which one vibration with all the Born charges' strength would give the ions' part of the permittivity. The shifts are means along axis 3, for a field or a strain along it, and linearity is tested only there. Coordinations are Hoppe's effective ones.", "known_errors": ["Mean errors of r²SCAN+rVV10 against measurements at room temperature, with marks that were set beforehand: monoclinic and polar fluorites' static permittivity, 17% on 4 values (mark 25%); bulk yttria-stabilised zirconia's static permittivity, 21% on 4 values (mark 20%) and 44% on 1 change with doping, which misses; doped tetragonal and cubic films' static permittivity, 41% on 6 values (mark 25%), which misses; yttria-stabilised zirconia's optical permittivity, 9% on 1 value (mark 10%).", "For HfO2 and its alloys alone, the sizes were off by these amounts: static permittivity −31 to +145% (8 values).", "For ZrO2 and its alloys alone, the sizes were off by these amounts: static permittivity −11 to +27% (6 values); optical permittivity +9% (1 value).", "Laboratories differ by up to about half on these permittivities. Stiffnesses, piezoelectric constants, strained films and uncompensated vacancies weren't checked against measurements.", "Against denser k-meshes, in one or two doped cells, the semilocal permittivities, stiffnesses and e33 moved by 0.2% at most, and the shears' e by under 2%, but the one k-point splits tetragonal HfO2's two equal principal values by up to 6%.", "In 16 polar cells VASP, along our DFT code's patterns of shifts, differed on average by 2.9% in the ions' part of ε33, 3.7% in e33 and 0.6% in C33.", "In 3 doped hafnias, the standard deviation between two or three quasi-random arrangements was 0 to 2% in the monoclinic phase's mean static permittivity, 1 to 5% in the polar one's, 18 to 39% in the tetragonal one's and 7 to 43% in e33.", "In 5 doped zirconias, the standard deviation between two or three quasi-random arrangements was 0 to 1% in the monoclinic phase's mean static permittivity, 1 to 10% in the polar one's, 2 to 7% in the tetragonal one's and 3 to 32% in e33."], "doubts": ["Some of these results are doubtful; see the notes after them."], "phases": {"polar orthorhombic (Pca2₁)": {"mean_static_permittivity": {"r²SCAN+rVV10": 29.9, "PBEsol": 32.0, "LDA": 28.5}, "static_permittivity_normal_to_the_film": {"r²SCAN+rVV10": 31.0, "PBEsol": 32.5, "LDA": 28.4}, "static_permittivity_11_22_33": {"r²SCAN+rVV10": [21.8, 36.9, 31.0], "PBEsol": [23.6, 40.0, 32.5], "LDA": [23.1, 33.9, 28.4]}, "mean_optical_permittivity": {"r²SCAN+rVV10": 4.95, "PBEsol": 5.41, "LDA": 5.44}, "e33_C_per_m2": {"r²SCAN+rVV10": -2.72, "PBEsol": -2.66, "LDA": -2.48}, "e31_C_per_m2": {"r²SCAN+rVV10": -4.65, "PBEsol": -4.71, "LDA": -3.55}, "e32_C_per_m2": {"r²SCAN+rVV10": -2.54, "PBEsol": -2.62, "LDA": -2.23}, "e15_C_per_m2": {"r²SCAN+rVV10": -0.97, "PBEsol": -1.02, "LDA": -0.76}, "e24_C_per_m2": {"r²SCAN+rVV10": 0.33, "PBEsol": 0.38, "LDA": 0.52}, "d33f_pm_per_V": {"r²SCAN+rVV10": -9.48, "PBEsol": -11.24, "LDA": -7.48}, "C11_C22_C33_GPa": {"r²SCAN+rVV10": [106, 338, 330], "PBEsol": [100, 318, 317], "LDA": [198, 348, 334]}, "C23_C13_C12_GPa": {"r²SCAN+rVV10": [98, 24, 10], "PBEsol": [95, 28, 7], "LDA": [107, 64, 46]}, "C44_C55_C66_GPa": {"r²SCAN+rVV10": [79, 24, 79], "PBEsol": [74, 17, 74], "LDA": [80, 55, 94]}, "gap_eV": {"r²SCAN+rVV10": 3.52, "PBEsol": 3.12, "LDA": 3.07, "HSE06": 4.79}, "lattice_constants_A": {"r²SCAN+rVV10": [5.4, 5.169, 4.981], "PBEsol": [5.391, 5.164, 4.97], "LDA": [5.341, 5.125, 4.917]}, "no_value": {"r²SCAN": "It relaxed to a structure nearer to the monoclinic phase. It ended 0.08 Å rms from the pure monoclinic phase, with 0 atoms over 0.7 Å from its sites, and 12% of the way to the Pbcn phase."}, "what_explains_them_in_r²SCAN+rVV10": {"angles_deg": [90.4, 89.8, 90.0], "volume_per_cation_site_A3": 34.76, "density_g_per_cm3": 7.712, "by_element": {"Ti": {"coordination": 5.3, "bond_A": 1.973, "bader_charge_e": 2.36, "mean_born_charge_e": 5.27, "shift_against_O_pm_per_MV_per_cm": 1.14, "shift_against_O_pm_per_percent_of_strain": -1.24}, "Hf": {"coordination": 6.2, "bond_A": 2.13, "bader_charge_e": 2.73, "mean_born_charge_e": 5.29, "shift_against_O_pm_per_MV_per_cm": 1.12, "shift_against_O_pm_per_percent_of_strain": -1.85}, "Zr": {"coordination": 6.4, "bond_A": 2.15, "bader_charge_e": 2.69, "mean_born_charge_e": 5.35, "shift_against_O_pm_per_MV_per_cm": 1.13, "shift_against_O_pm_per_percent_of_strain": -1.79}, "O": {"coordination": 3.1, "bond_A": 2.128, "bader_charge_e": -1.35, "mean_born_charge_e": -2.66}}, "mean_stress_in_the_plane_GPa": 9.8, "anions'_mean_polar_shift_A": 0.218, "effective_polar_frequency_per_cm": 264, "ions'_part_of_the_permittivity_33": {"linear": 26.1, "between fields of ±1 MV/cm": 26.1}, "with_the_ions_clamped": {"e33_C_per_m2": 0.54, "C33_GPa": 412}, "ions'_part_of_e33_C_per_m2": {"linear": -3.26, "between strains of ±0.5%": -3.27}}}, "tetragonal (P4₂/nmc)": {"not_found": "It relaxed to a structure nearer to the monoclinic phase. It ended 0.07 Å rms from the pure monoclinic phase, with 0 atoms over 0.7 Å from its sites, and 9% of the way to the Pbcn phase."}, "monoclinic (P2₁/c)": {"orientation": "It has its long axis (when stress-free) in the film's plane and its twofold axis in the film's plane.", "mean_static_permittivity": {"r²SCAN+rVV10": 20.2, "r²SCAN": 20.8, "PBEsol": 20.9, "LDA": 19.7}, "static_permittivity_normal_to_the_film": {"r²SCAN+rVV10": 22.8, "r²SCAN": 23.5, "PBEsol": 23.7, "LDA": 22.4}, "static_permittivity's_principal_values": {"r²SCAN+rVV10": [16.5, 21.0, 23.1], "r²SCAN": [16.9, 21.7, 23.8], "PBEsol": [17.3, 21.6, 23.9], "LDA": [16.4, 20.4, 22.4]}, "mean_optical_permittivity": {"r²SCAN+rVV10": 4.82, "r²SCAN": 4.79, "PBEsol": 5.23, "LDA": 5.25}, "gap_eV": {"r²SCAN+rVV10": 3.43, "r²SCAN": 3.46, "PBEsol": 3.04, "LDA": 3.02, "HSE06": 4.68}, "lattice_constants_A": {"r²SCAN+rVV10": [5.4, 5.169, 5.076], "r²SCAN": [5.423, 5.181, 5.088], "PBEsol": [5.391, 5.164, 5.072], "LDA": [5.341, 5.125, 5.031]}, "what_explains_them_in_r²SCAN+rVV10": {"angles_deg": [90.0, 99.5, 90.0], "volume_per_cation_site_A3": 34.94, "density_g_per_cm3": 7.672, "by_element": {"Ti": {"coordination": 5.3, "bond_A": 1.992, "bader_charge_e": 2.35, "mean_born_charge_e": 5.1, "shift_against_O_pm_per_MV_per_cm": 1.17}, "Hf": {"coordination": 6.7, "bond_A": 2.13, "bader_charge_e": 2.72, "mean_born_charge_e": 5.19, "shift_against_O_pm_per_MV_per_cm": 0.64}, "Zr": {"coordination": 6.6, "bond_A": 2.14, "bader_charge_e": 2.68, "mean_born_charge_e": 5.27, "shift_against_O_pm_per_MV_per_cm": 0.67}, "O": {"coordination": 3.4, "bond_A": 2.129, "bader_charge_e": -1.34, "mean_born_charge_e": -2.61}}, "mean_stress_in_the_plane_GPa": 3.9, "effective_polar_frequency_per_cm": 332, "ions'_part_of_the_permittivity_33": {"linear": 17.9, "between fields of ±1 MV/cm": 17.9}}}}, "changes": {"from": "Hf0.5Zr0.5O2 with Ti on 6.25% of the cation sites, as a (001) film at 0% biaxial strain", "the polar phase's static permittivity normal to the film": {"r²SCAN+rVV10": 4.4, "PBEsol": 5.2, "LDA": 3.7, "methods_agree_on_the_sign": "yes"}, "the polar phase's e33, in C/m²": {"r²SCAN+rVV10": -0.91, "PBEsol": -0.97, "LDA": -0.78, "methods_agree_on_the_sign": "yes"}, "the polar phase's d33 with its plane clamped, in pm/V": {"r²SCAN+rVV10": -4.71, "PBEsol": -6.63, "LDA": -3.04, "methods_agree_on_the_sign": "yes"}}, "r²SCAN+rVV10_structure_of_the_polar_phase": {"cell_A": [[10.8, 0.0, 0.0], [0.0, 10.338, 0.0], [0.04, -0.066, 9.961]], "fractional_positions": {"Ti": "0.9734 0.0062 0.9940; 0.7754 0.5017 0.7378", "Hf": "0.9830 0.9920 0.5003; 0.0197 0.7604 0.2479; 0.9894 0.4965 0.4980; 0.0148 0.2560 0.7451; 0.7353 0.7588 0.4985; 0.7383 0.2606 0.5070; 0.5106 0.7508 0.7472; 0.5195 0.7540 0.2496; 0.4796 0.4892 0.0037; 0.4820 0.4972 0.4999; 0.5132 0.2554 0.7508; 0.2716 0.9900 0.2514; 0.2361 0.7524 0.0020; 0.2323 0.7579 0.5033; 0.2344 0.2512 0.9993", "Zr": "0.0131 0.7636 0.7580; 0.9801 0.4937 0.9962; 0.0141 0.2545 0.2502; 0.7627 0.9924 0.7505; 0.7691 0.9954 0.2454; 0.7343 0.7472 0.9927; 0.7676 0.4928 0.2550; 0.7312 0.2621 0.9982; 0.4894 0.9928 0.9997; 0.4868 0.9912 0.5032; 0.5185 0.2566 0.2570; 0.2632 0.9926 0.7569; 0.2617 0.4938 0.7507; 0.2624 0.4897 0.2520; 0.2372 0.2515 0.4990", "O": "0.8543 0.8609 0.8750; 0.8893 0.8588 0.6235; 0.8594 0.8585 0.3719; 0.9126 0.8777 0.1226; 0.9262 0.5985 0.8245; 0.8190 0.5925 0.5759; 0.9337 0.5955 0.3273; 0.8199 0.5964 0.0814; 0.8431 0.3733 0.8683; 0.8979 0.3641 0.6237; 0.8619 0.3586 0.3760; 0.8911 0.3567 0.1210; 0.9296 0.0969 0.8300; 0.8218 0.0973 0.5802; 0.9330 0.0936 0.3289; 0.8198 0.0951 0.0699; 0.6043 0.8765 0.8745; 0.6403 0.8890 0.6255; 0.6103 0.8879 0.3756; 0.6535 0.8795 0.1248; 0.6818 0.6364 0.8172; 0.5688 0.6577 0.5718; 0.6821 0.6545 0.3276; 0.5687 0.6509 0.0740; 0.5891 0.3697 0.8933; 0.6545 0.3910 0.6460; 0.6119 0.3891 0.3899; 0.6412 0.3899 0.1350; 0.6760 0.1484 0.8295; 0.5724 0.1580 0.5761; 0.6865 0.1570 0.3302; 0.5727 0.1491 0.0860; 0.3549 0.8584 0.8796; 0.3901 0.8582 0.6296; 0.3601 0.8571 0.3791; 0.4049 0.8638 0.1295; 0.4292 0.5931 0.8286; 0.3200 0.5967 0.5771; 0.4330 0.5918 0.3240; 0.3167 0.5916 0.0781; 0.3476 0.3619 0.8787; 0.3968 0.3637 0.6290; 0.3599 0.3615 0.3794; 0.3915 0.3551 0.1284; 0.4298 0.0945 0.8278; 0.3204 0.0923 0.5788; 0.4326 0.0940 0.3301; 0.3181 0.0906 0.0749; 0.1001 0.8964 0.8937; 0.1393 0.8889 0.6353; 0.1090 0.8883 0.3844; 0.1629 0.8673 0.1447; 0.1769 0.6573 0.8279; 0.0699 0.6551 0.5810; 0.1802 0.6516 0.3326; 0.0683 0.6507 0.0767; 0.0999 0.3867 0.8744; 0.1446 0.3859 0.6249; 0.1092 0.3875 0.3756; 0.1418 0.3788 0.1256; 0.1801 0.1584 0.8225; 0.0698 0.1524 0.5750; 0.1823 0.1533 0.3226; 0.0654 0.1382 0.0715"}}, "notes_on_the_results": {"doubts": ["The polar phase's softest strain has a modulus of 19 GPa in r²SCAN+rVV10, 12 GPa in PBEsol and 50 GPa in LDA, so the constants d that involve it are uncertain."]}, "run_times": ["one phase's search with PET-MAD, and its r²SCAN+rVV10 relaxations in our DFT code, 3 runs (96 atoms): 216 to 412 s each on 4 vCPUs (AMD EPYC).", "one phase's search with PET-MAD, and its r²SCAN+rVV10 relaxations in our DFT code, 3 runs (96 atoms): 200 to 458 s each on 8 vCPUs (AMD EPYC).", "one phase's r²SCAN+rVV10 relaxations in our DFT code as a clamped film, with starts and steps from PET-MAD, 3 runs (96 atoms): 524 to 820 s each on 8 vCPUs (Intel Xeon).", "r²SCAN+rVV10 relaxations and responses to fields and strains, for 2 phases, in our DFT code (96 atoms): 2,036 s on 16 vCPUs (AMD EPYC).", "the phases relaxed again in r²SCAN, in our DFT code, with steps from PET-MAD (96 atoms): 655 s on 8 vCPUs (Intel Xeon).", "r²SCAN relaxations and responses to fields and strains, for 1 phase, in our DFT code (96 atoms): 876 s on 16 vCPUs (Intel Xeon).", "the phases relaxed again in PBEsol, in our DFT code, with steps from PET-MAD (96 atoms): 348 s on 8 vCPUs (Intel Xeon).", "PBEsol relaxations and responses to fields and strains, for 2 phases, in our DFT code (96 atoms): 1,895 s on 16 vCPUs (Intel Xeon).", "the phases relaxed again in LDA, in our DFT code, with steps from PET-MAD (96 atoms): 204 s on 8 vCPUs (Intel Xeon).", "LDA relaxations and responses to fields and strains, for 2 phases, in our DFT code (96 atoms): 1,050 s on 16 vCPUs (Intel Xeon).", "HSE06 single points in our DFT code, with a search for lower electronic states (96 atoms): 1,511 s on 16 vCPUs (Intel Xeon)."]}